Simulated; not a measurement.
{"formula": "CsKFe2Cl8", "space_group": "C2/m", "property": "refractive index and optical absorption", "method": {"name": "r²SCAN+U+rVV10 by independent particles, moved to HSE06's gap, without excitons, local fields, phonons or spin–orbit coupling", "program": "dft", "known_error": "We have no test on magnets, and in our tests on 54 other crystals with direct gaps over 1.2 eV, it missed the refractive index measured below the gap by 3% on average."}, "notes": ["In a magnet one shift for all transitions is crude, and those within an ion's own shell, which colour many such crystals, are missing.", "The onsets share the error of HSE06's gap. In our tests on 44 magnetic insulators of 3d metals, HSE06 missed the measured gap, mostly an edge of absorption, by 0.7 eV on average, and was usually too wide.", "The remaining notes are on the crystal's structure and ground state.", "In our tests on five chlorides and bromides, the gap in r²SCAN with a U was up to 1.5 eV too narrow.", "r²SCAN+U+rVV10 can choose the wrong magnetic order, or give one to a crystal that really has none."], "caution": "The crystal's structure or ground state is in some doubt; see the notes after the results.", "values": {"refractive_index_at_long_wavelengths": 1.69, "electronic_permittivity": 2.86, "refractive_index_at_589_nm": 1.74, "refractive_index_at_589_nm_by_polarisation": {"along a": 1.72, "along b": 1.74, "perpendicular to the ab plane": 1.76}, "birefringence_at_long_wavelengths": 0.032, "birefringence_at_589_nm": 0.038, "abbe_number": 17, "onset_of_direct_absorption_at_1_per_μm_eV": 3.78, "onset_above_band_gap_eV": 0.13, "onset_of_direct_absorption_at_10_per_μm_eV": 3.91, "direct_absorption_at_589_nm_per_μm": 0, "efficiency_of_an_ideal_solar_cell_0.5_μm_thick_by_direct_absorption_percent": 0.3}, "structure": {"cell": {"a": 9.971, "b": 7.176, "c": 10.692, "beta": 94.24}, "sites": [["Cs", "2a", 0, 0, 0], ["K", "2c", 0, 0, 0.5], ["Fe", "4i", 0.4437, 0, 0.7351], ["Cl", "4i", 0.3192, 0, 0.556], ["Cl", "4i", 0.3395, 0, 0.9107], ["Cl", "8j", 0.0752, 0.2515, 0.7375]], "relaxed_in": "r²SCAN+U+rVV10 (U = 2.5 eV on Fe)", "starting_structure": "a calculated one from the Alexandria database"}, "ground_state": {"method": "r²SCAN+U+rVV10", "program": "dft", "energy_above_hull_meV_per_atom": 36, "magnetic_order": "antiferromagnetic"}, "notes_on_the_results": {"notes": ["Every transition is moved up by 0.90 eV, which makes the least direct gap 3.71 eV, as in HSE06. The band gap in HSE06 is 3.65 eV, and without phonons nothing is absorbed between the two.", "The transition across r²SCAN+U+rVV10's least direct gap is weak: its Kane energy 2|p|²/m is 0.01 eV, as a mean over polarisations. That is summed over the 2 transitions within about 0.03 eV of the lowest. The first transition at that point whose mean Kane energy is 1 eV or more lies 2.50 eV higher.", "The polarisations' onsets lie close together: their spread, from where one reaches 1 per μm to where all do, is 0.04 eV.", "Up to 11 eV, the mean ε₂, smoothed by 0.1 eV, has peaks of 3.2 at 4.1 eV, 1.9 at 6.1 eV and 2.7 at 7.0 eV.", "The remaining notes are on the crystal's structure and ground state.", "The crystal's relaxation moved far from the starting structure."]}, "run_times": {"this_property": ["HSE06 single point with band energies (24 atoms, 12 k-points, bands at 4 k-points, spin-polarised): 89 s on 32 vCPUs (Intel Xeon).", "r²SCAN+U+rVV10 single point with independent-particle optics (24 atoms, 64 k-points, 32-point k-mesh for the optics, 258 bands, k·p interpolation between the k-points, spin-polarised): 3.6 min on 16 vCPUs (Intel Xeon).", "r²SCAN+U+rVV10 single point with independent-particle optics (24 atoms, 64 k-points, 1 k-point for the optics, 75 empty bands, spin-polarised): 2.9 min on 16 vCPUs (Intel Xeon).", "Together these used 2.5 vCPU-hours."]}}